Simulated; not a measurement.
{"formula": "La(CN2)Cl", "space_group": "P2_1/m", "property": "dielectric response", "method": {"name": "r²SCAN perturbation theory, at 0 K", "program": "dft", "known_error": "In our tests against measurements, in r²SCAN, electronic permittivities of main-group and closed-shell compounds were typically 4% too high (65 crystals), and static ones under 20 were 4% off (85, mostly measured at room temperature)."}, "notes": ["The indices and the reflectance, at normal incidence, hold well below the gap and above the vibrations, and the polarisability is by Clausius and Mossotti's relation. A single permittivity is a mean over directions, and the single index and the reflectance follow from the mean electronic permittivity. The principal indices are listed lowest first, and the birefringence is their spread.", "Tensors have x along a and y in the plane of a and b, and a Born tensor is that of the atom at its site's listed position, with a row for each direction of the field. An element's sites are numbered in the structure's order.", "The listed frequencies are harmonic, at Γ and transverse, with each degenerate set given once. Stability away from Γ wasn't calculated.", "The remaining notes are on the crystal's structure and ground state.", "The gap in r²SCAN is typically 20 to 30% too narrow, by our tests."], "caution": "Some of these results are doubtful; see the notes after them.", "values": {"static_permittivity": 13.8, "electronic_permittivity": 4.41, "ionic_permittivity": 9.37, "refractive_index": 2.1, "principal_refractive_indices": [1.948, 1.97, 2.358], "birefringence": 0.411, "reflectance_below_the_gap": 0.126, "electronic_polarisability_Å3_per_formula_unit": 10.2, "static_permittivity_tensor": [[17.7, 0, -0.2], [0, 12.0, 0], [-0.2, 0, 11.7]], "electronic_permittivity_tensor": [[5.51, 0, -0.3], [0, 3.88, 0], [-0.3, 0, 3.84]], "born_charges_e": [{"site": "La", "mean": 4.4, "tensor": [[4.75, 0, -0.28], [0, 4.48, 0], [-0.18, 0, 3.97]]}, {"site": "C", "mean": 1.81, "tensor": [[5.2, 0, -0.52], [0, -0.04, 0], [-0.81, 0, 0.27]]}, {"site": "N1", "mean": -2.53, "tensor": [[-4.31, 0, 0.03], [0, -1.59, 0], [0.3, 0, -1.68]]}, {"site": "N2", "mean": -2.31, "tensor": [[-4.19, 0, 0.61], [0, -1.74, 0], [0.63, 0, -1.02]]}, {"site": "Cl", "mean": -1.37, "tensor": [[-1.45, 0, 0.16], [0, -1.11, 0], [0.06, 0, -1.54]]}], "infrared_active_frequencies_cm-1": [118, 145, 149, 204, 208, 258, 298, 308, 641, 661, 1316, 2058], "permittivity_that_each_adds": [1.47, 1.13, 2.31, 2.25, 1.5, 0.21, 0.03, 0.15, 0.05, 0.06, 0.0, 0.22], "other_optical_frequencies_cm-1": [75, 90, 147, 177, 180, 202, 240, 260, 262, 272, 291, 657, 673, 1325, 2043], "highest_polar_longitudinal_frequency_cm-1": 2178}, "structure": {"cell": {"a": 5.338, "b": 4.035, "c": 7.589, "beta": 100.43}, "sites": [["La", "2e", 0.1781, 0.25, 0.236], ["C", "2e", 0.3466, 0.25, 0.8588], ["N", "2e", 0.1225, 0.25, 0.881], ["N", "2e", 0.5676, 0.25, 0.841], ["Cl", "2e", 0.7445, 0.25, 0.4567]], "relaxed_in": "r²SCAN", "starting_structure": "a measured one from the Crystallography Open Database"}, "ground_state": {"method": "r²SCAN", "program": "dft", "energy_above_hull_meV_per_atom": 0, "magnetic_order": "none"}, "notes_on_the_results": {"notes": ["The k-mesh may be coarse for the vibrations. It wasn't refined further, since a small error in their forces would change the static permittivity by under 4%.", "Of the 9.37 that the ions add to the mean permittivity, 2.31 comes from the vibration at 149 cm⁻¹ (kinetic energy 38% Cl, 31% La and 22% N), 2.25 from that at 204 cm⁻¹ (50% N, 20% La, 18% C and 12% Cl) and 1.50 from that at 208 cm⁻¹ (55% N, 27% C and 14% La). The lowest vibration that adds 0.1 or more is at 118 cm⁻¹ (82% Cl and 16% La), and adds 1.47. The polar vibrations' mean frequency, weighted by what each adds and taken over inverse squares, is 162 cm⁻¹.", "The lowest optical vibration's kinetic energy is 91% La, and the highest one's 72% C and 28% N.", "The structure's symmetry forbids piezoelectricity."]}, "run_times": {"this_property": ["r²SCAN DFPT Γ-point phonons, permittivity and Born charges with their ground state (10 atoms, 60 k-points, further k-points of its own for the field's response): 21 s on 16 vCPUs (AMD EPYC)."]}}